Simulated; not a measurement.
{"formula": "MgFeSi2O6", "space_group": "C2/c", "property": "Bader charges", "method": {"name": "r²SCAN+U (U = 2.5 eV on Fe), with Bader's analysis of the density", "program": "our DFT code", "known_error": "In our tests on over 100 crystals, our DFT code's and VASP's mean charges of an element differed by 0.01 e in the median, and by about 0.3 e at most, in perchlorates, where our DFT code's match a calculation with all the electrons."}, "notes": ["Sites are numbered by element in the order of the structure's list, and are given only where an element's atoms differ by 0.05 e or more.", "A Bader charge is not an oxidation state: in a salt it's usually smaller, and in an alloy it also counts how the atoms share the space.", "Our own script averages the atoms' charges, and gives any maximum of the density on a bond between two like atoms of a non-metal or metalloid to those atoms.", "The remaining notes are on the crystal's structure and ground state.", "In our tests on oxides, the gap in r²SCAN with a U missed measured ones by 0.5 eV on average, and was about as often too wide as too narrow.", "r²SCAN+U can choose the wrong magnetic order, or give one to a crystal that really has none."], "caution": "The crystal's structure or ground state is in some doubt; see the notes after the results.", "structure": {"cell": {"a": 10.073, "b": 8.881, "c": 5.358, "beta": 112.02}, "sites": [["Mg", "4e", 0, 0.2614, 0.25], ["Fe", "4e", 0, 0.9031, 0.25], ["Si", "8f", 0.2063, 0.4117, 0.6959], ["O", "8f", 0.1184, 0.2582, 0.6494], ["O", "8f", 0.121, 0.096, 0.1765], ["O", "8f", 0.1523, 0.5288, 0.8779]], "relaxed_in": "r²SCAN+U (U = 2.5 eV on Fe)", "starting_structure": "a calculated one from the Materials Project"}, "values": {"mean_charges_e": {"Mg": 1.77, "Fe": 1.52, "Si": 3.32, "O": -1.66}, "charges_of_unlike_sites_e": {"O1": -1.63, "O2": -1.63, "O3": -1.71}, "mean_basin_volumes_Å3": {"Mg": 5.0, "Fe": 9.5, "Si": 2.8, "O": 15.2}}, "ground_state": {"method": "r²SCAN+U", "program": "our DFT code", "energy_above_hull_meV_per_atom": 32, "magnetic_order": "antiferromagnetic"}, "notes_on_the_results": {"notes": ["The remaining notes are on the crystal's structure and ground state.", "The crystal's relaxation moved far from the starting structure.", "The crystal lies 32 meV per atom above another structure of this formula, one from the Materials Project in space group Pbca."]}, "run_times": {"this_property": ["Our DFT code, r²SCAN+U single point with Bader charges (40 atoms, 112 k-points, spin-polarised): 53 s on 16 vCPUs (AMD EPYC)."]}}